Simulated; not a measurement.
{"formula": "CuMg2(PO4)2", "space_group": "P-1", "property": "magnetic ordering temperature, exchange couplings and magnons", "method": {"name": "r²SCAN+U (U = 3 eV on Cu) fit to collinear orders' energies, with a classical Monte Carlo", "program": "The DFT code and UppASD 6.0.2", "known_error": "Our tests had too few crystals with such spins to give its error."}, "notes": ["These values belong to the calculated collinear order, which may well not be the real one, and another order would have others.", "The couplings are from the energies of collinear orders, with the relaxed crystal held. 14 runs were made, in cells of up to 26 atoms. The k-meshes have 32 to 45 points.", "Without a U, this fit gave KCuF₃ five times its measured temperature, so with spins on Cu its temperatures may be far too high.", "The model leaves out anisotropy, which can hold a collinear order against a small gain.", "The Curie–Weiss temperature is much rougher than an ordering temperature, and can have the wrong sign where couplings compete.", "A coupling's neighbours are the number of such pairs that an atom of its first site has, on average.", "With the same couplings, quantum spins S would have mean-field and Curie–Weiss temperatures (S + 1)/S times as large as these classical ones.", "With a U the couplings and magnons may still be too strong. Classical spins order too low, which can hide that in the temperature.", "The remaining notes are on the crystal's structure and ground state.", "In our tests on ten oxides and oxychlorides of divalent Cu, the gap in r²SCAN with a U missed measured ones by 0.4 eV on average, and was from 1.0 too narrow to 0.4 too wide.", "r²SCAN+U can choose the wrong magnetic order, or give one to a crystal that really has none."], "caution": "Some of these results are doubtful; see the notes after them.", "structure": {"cell": {"a": 4.84, "b": 5.245, "c": 6.419, "alpha": 71.41, "beta": 86.88, "gamma": 68.52}, "sites": [["Cu", "1a", 0, 0, 0], ["Mg", "2i", 0.2851, 0.2458, 0.3084], ["P", "2i", 0.3603, 0.3544, 0.7748], ["O", "2i", 0.149, 0.6616, 0.6629], ["O", "2i", 0.2381, 0.2236, -0.0039], ["O", "2i", 0.3313, 0.6399, 0.1731], ["O", "2i", 0.3982, 0.1591, 0.6317]], "relaxed_in": "r²SCAN+U (U = 3 eV on Cu)", "starting_structure": "a calculated one from the Open Quantum Materials Database"}, "values": {"curie_temperature_K": null, "mean_field_temperature_K": null, "curie_weiss_temperature_K": 3.7, "model_keeps_the_order": false, "magnon_bandwidth_meV": null, "mean_spins_with_what_they_induce_μB": {"Cu": 1.0}, "chief_couplings": [{"pair": "Cu–Cu", "distance_Å": 4.84, "neighbours": 2, "J_meV": 0.52}, {"pair": "Cu–Cu", "distance_Å": 5.24, "neighbours": 2, "J_meV": -0.03}, {"pair": "Cu–Cu", "distance_Å": 5.69, "neighbours": 2, "J_meV": -0.01}, {"pair": "Cu–Cu", "distance_Å": 6.42, "neighbours": 2, "J_meV": 0.0}, {"pair": "Cu–Cu", "distance_Å": 6.87, "neighbours": 2, "J_meV": 0.0}, {"pair": "Cu–Cu", "distance_Å": 7.45, "neighbours": 2, "J_meV": 0.0}, {"pair": "Cu–Cu", "distance_Å": 7.83, "neighbours": 2, "J_meV": 0.0}]}, "ground_state": {"method": "r²SCAN+U", "program": "dft", "energy_above_hull_meV_per_atom": 0, "magnetic_order": "ferromagnetic", "kind_of_order_is_decided_in_this_method": false}, "notes_on_the_results": {"notes": ["They are fitted to E = −Σ J e·e over pairs of unit vectors, so a positive J favours parallel spins. There are 7 couplings, out to 7.8 Å, which take in those of longer bonds. They have as many terms as there are energies, so nothing tests the fit. One of the orders lies 0.09 meV per spin below the calculated order.", "All of one atom's couplings add up to: Cu +0.95 meV.", "Cooled in UppASD, the model ends in another collinear order, 0.09 meV per spin below this order. That gain is 16.0% of the cooled state's energy. In that state the Cu–Cu pairs at 5.24 Å that are parallel in this order have a mean cosine of −1.00, and the Cu–Cu pairs at 5.69 Å that are parallel in this order have a mean cosine of −1.00.", "In a classical Monte Carlo (UppASD) the cooled state orders at 1.4 K, against 4.4 K in mean field. Since that state isn't the collinear order that was calculated, neither of its temperatures is given as a value. In one direction its order has next to no stiffness, since its layers or chains are hardly coupled or since couplings cancel, and a lone layer or chain of such spins never quite orders. So the Monte Carlo's figure is only an estimate: the temperature at which the order spreads across the finite sample that was simulated, or across one of its layers. Whether and where the real crystal orders would depend on its anisotropy and on quantum fluctuations, which are left out.", "The remaining notes are on the crystal's structure and ground state.", "The magnetic order is undecided, since the lowest states are too close to rank with confidence.", "The gap depends on the order: in r²SCAN+U and on the same k-points, another state, with opposed spins and no net moment, has a gap that is 0.08 eV wider."]}, "run_times": {"this_property": ["r²SCAN+U single point, 14 runs (26 atoms, spin-polarised): from 8 s (36 k-points) to 15 s (40 k-points) on 16 vCPUs (AMD EPYC), summing to 2.7 min.", "UppASD, classical Heisenberg Monte Carlo temperature scan with the model's ground state (1 spin and 7 couplings per cell, supercells of some thousands of spins): 19 s on 16 vCPUs (Intel Xeon).", "Together these used 48 vCPU-minutes."]}}